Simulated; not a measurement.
{"formula": "C22H12MnO8", "space_group": "P-1", "property": "refractive index and optical absorption", "method": {"name": "r²SCAN+rVV10 by independent particles, moved to HSE06's gap, without excitons, local fields, phonons or spin–orbit coupling", "program": "dft", "known_error": "We have no test on magnets, and in our tests on 54 other crystals with direct gaps over 1.2 eV, it missed the refractive index measured below the gap by 3% on average."}, "notes": ["In a magnet one shift for all transitions is crude, and those within an ion's own shell, which colour many such crystals, are missing.", "The onsets share the error of HSE06's gap. In our tests on eight chalcogenides of divalent manganese, HSE06 missed the measured gap by 0.3 eV on average, and was about 1 eV too narrow in the one oxide.", "The remaining notes are on the crystal's structure and ground state.", "Without a U, the gap in r²SCAN+rVV10 of a compound with moments on an open d shell can be several times too narrow.", "r²SCAN+rVV10 can choose the wrong magnetic order, or give one to a crystal that really has none."], "caution": "Some of these results are doubtful; see the notes after them.", "structure": {"cell": {"a": 4.599, "b": 9.6, "c": 9.86, "alpha": 76.11, "beta": 80.51, "gamma": 79.32}, "sites": [["Mn", "1a", 0, 0, 0], ["H", "2i", 0.0697, 0.8255, 0.7488], ["H", "2i", 0.1698, 0.6371, 0.3081], ["H", "2i", 0.2987, 0.5943, 0.8848], ["H", "2i", 0.319, 0.2012, 0.6223], ["H", "2i", 0.4038, 0.4039, 0.4457], ["H", "2i", 0.4856, 0.2357, 1.0117], ["C", "2i", 0.0105, 0.7254, 0.7373], ["C", "2i", 0.0749, 0.4643, 0.7983], ["C", "2i", 0.1183, 0.5347, 0.2975], ["C", "2i", 0.1432, 0.5952, 0.813], ["C", "2i", 0.1985, 0.3259, 0.8856], ["C", "2i", 0.1925, 0.2718, 0.355], ["C", "2i", 0.2475, 0.4042, 0.3744], ["C", "2i", 0.3493, 0.1328, 0.4278], ["C", "2i", 0.4042, 0.1144, 0.5667], ["C", "2i", 0.4269, 0.0273, 0.2086], ["C", "2i", 0.4496, 0.0151, 0.3614], ["O", "2i", 0.1009, 0.2119, 0.8951], ["O", "2i", 0.2387, 0.9661, 0.1776], ["O", "2i", 0.3882, 0.9015, 0.8801], ["O", "2i", 0.4171, 0.3337, 0.9519]], "relaxed_in": "r²SCAN+rVV10", "starting_structure": "a measured one from the Crystallography Open Database"}, "values": {"refractive_index_at_long_wavelengths": 1.85, "electronic_permittivity": 3.42, "refractive_index_at_589_nm": 1.91, "refractive_index_at_589_nm_by_polarisation": {"at 45° from a": 1.62, "at 44° from b": 1.91, "at 46° from b": 2.17}, "birefringence_at_long_wavelengths": 0.469, "birefringence_at_589_nm": 0.552, "abbe_number": 18, "onset_of_direct_absorption_at_1_per_μm_eV": 4.28, "onset_above_band_gap_eV": 1.04, "onset_of_direct_absorption_at_10_per_μm_eV": 4.35, "direct_absorption_at_589_nm_per_μm": 0, "efficiency_of_an_ideal_solar_cell_0.5_μm_thick_by_direct_absorption_percent": 1.0}, "ground_state": {"method": "r²SCAN+rVV10", "program": "dft", "energy_above_hull_meV_per_atom": 188, "magnetic_order": "antiferromagnetic"}, "notes_on_the_results": {"notes": ["Every transition is moved up by 1.46 eV, which makes the least direct gap 3.29 eV, as in HSE06. The band gap in HSE06 is 3.24 eV, and without phonons nothing is absorbed between the two.", "The transition across r²SCAN+rVV10's least direct gap is forbidden or nearly so: its Kane energy 2|p|²/m is under 0.01 eV. The first transition at that point whose mean Kane energy is 1 eV or more lies 1.08 eV higher.", "Direct absorption that is under 1 per μm, but can still matter in a thick piece, begins at the least direct gap of 3.29 eV.", "Some polarisation reaches 1 per μm at 3.30 eV, but from 4.00 to 4.22 eV none does, and only at 4.53 eV do they all. The first polarisation lies at 8° from b and the last at 43° from a, 86° apart. In between, the strongest absorption falls back to 0.12 per μm, at 4.10 eV.", "Up to 10 eV, the mean ε₂, smoothed, has peaks of 7.4 at 4.5 eV and 3.1 at 5.9 eV.", "A weaker band lies below the main absorption, and the onset at 1 per μm may be either's.", "The remaining notes are on the crystal's structure and ground state.", "Its volume ends 9% smaller than in the measured structure from which it began."]}, "run_times": {"this_property": ["HSE06 single point with band energies (86 atoms, 8 k-points, bands at 4 k-points, spin-polarised): 2.6 min on 32 vCPUs (AMD EPYC).", "r²SCAN+rVV10 single point with independent-particle optics, 2 runs (86 atoms, 48 k-points, spin-polarised): 2.4 min (1 k-point for the optics, 120 empty bands) and 83 min (213 empty bands) on 16 vCPUs (AMD EPYC).", "Together these used 24 vCPU-hours."]}}